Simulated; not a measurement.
{"formula": "RhPb", "space_group": "P6/mmm", "property": "relaxed structure and ground state", "method": {"name": "PBEsol", "program": "dft", "in_general": "The crystal is relaxed with density functional theory in a plane-wave PAW code, using PBEsol, a GGA functional, with spin. DFT starts from a learned potential's guess (PET-MAD or PET-OMat) where that lies near the starting structure, and from the starting structure too where the guess goes far. A few collinear magnetic orders are tried wherever a moment survives, and the relaxation keeps the starting symmetry unless such an order lowers it. All this is at 0 K, for perfectly ordered crystals, without zero-point energy, spin–orbit coupling, a Hubbard U or long-range dispersion forces."}, "structure": {"cell": {"a": 5.664, "c": 4.44}, "sites": [["Rh", "3f", 0.5, 0, 0], ["Pb", "1a", 0, 0, 0], ["Pb", "2d", "1/3", "2/3", 0.5]], "relaxed_in": "PBEsol", "starting_structure": "a measured one from the Crystallography Open Database", "before_relaxation": {"space_group": "P6/mmm", "cell": {"a": 5.678, "c": 4.428}, "sites": [["Rh", "3f", 0.5, 0, 0], ["Pb", "1a", 0, 0, 0], ["Pb", "2d", "1/3", "2/3", 0.5]]}}, "values": {"volume_Å3_per_atom": 20.56, "density_g_per_cm3": 12.52, "formation_energy_eV_per_atom": -0.072, "band_gap_eV": 0.0, "magnetic_order": "none"}, "measured": ["Measured at an unlisted temperature: a = 5.678 Å and c = 4.428 Å (Zeitschrift für Metallkunde 63, 751, 1972; COD 1537877). The relaxed volume is 0.2% smaller."], "notes_on_the_results": {"notes": ["Relaxed RhPb: space group P6/mmm, 6 atoms in the primitive cell, 20.56 Å³ per atom, 12.52 g/cm³", "Neighbours: Rh has 6 Pb (4 at 2.76 and 2 at 2.83 Å) and 4 Rh at 2.83 Å. Pb1 has 6 Rh at 2.83 Å. Pb2 has 6 Rh at 2.76 Å and 3 Pb at 3.27 Å.", "Formation energy: −0.072 eV per atom, from fcc Rh (space group Fm-3m) and fcc Pb (space group Fm-3m).", "Magnetism: no moments. No lower state came from starting with parallel spins.", "Band gap (PBEsol): none, so it is a metal. The density of states at the Fermi level, averaged over about 0.1 eV, is 0.34 per eV per atom."]}, "run_times": {"this_calculation": ["PBEsol single point, 5 runs (6 atoms): from 4 s (392 k-points, light settings) to 7 s (891 k-points) on 4 vCPUs (AMD EPYC), summing to 30 s.", "PBEsol relaxation, 2 runs (6 atoms): 11 s (891 k-points, 4 steps) and 12 s (441 k-points, 5 steps) on 4 vCPUs (AMD EPYC).", "PBEsol single point with band energies (6 atoms, 441 k-points, bands at 166 k-points): 9 s on 4 vCPUs (AMD EPYC).", "Together these used 4.1 vCPU-minutes."]}}